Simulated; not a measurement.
{"formula": "CaLaNi2Pt6B2", "space_group": "Cmmm", "property": "plasma frequency and Fermi velocity", "method": {"name": "r²SCAN", "program": "The DFT code and BoltzTraP2 26.3.1", "known_error": "In our tests on 28 metals, its plasma frequencies missed the measured ones by 13% in the median and were mostly too high, most of all in the magnets Fe and FeSn, at 1.7 and 2.6 times the measured."}, "notes": ["BoltzTraP2 interpolated the bands from 1716 irreducible k-points. The sums over the Fermi surface are at 300 K, without spin–orbit coupling. The plasma frequency is Drude's, unscreened. All electrons are taken to have one mean free path λ, which isn't calculated. Correlations that make electrons heavier are left out.", "These are the figures of the magnetic order that is given, and can change much with that order."], "caution": "The crystal's structure or ground state is in some doubt; see the notes after the results.", "values": {"plasma_frequency_eV": 2.76, "rms_fermi_velocity_1e5_m_per_s": 2.97, "resistivity_times_mean_free_path_1e-16_ohm_m2": 23.8, "lowest_plasma_frequency_eV": 2.56, "highest_plasma_frequency_eV": 3.1, "resistivity_times_mean_free_path_along_best_axis_1e-16_ohm_m2": 16.6, "resistivity_times_mean_free_path_along_worst_axis_1e-16_ohm_m2": 32.1}, "structure": {"cell": {"a": 5.452, "b": 9.43, "c": 7.238}, "sites": [["Ca", "2a", 0, 0, 0], ["La", "2d", 0, 0, 0.5], ["Ni", "4j", 0, 0.3442, 0.5], ["Pt", "4l", 0, 0.5, 0.2036], ["Pt", "8m", 0.25, 0.25, 0.2127], ["B", "4i", 0, 0.3296, 0]], "relaxed_in": "r²SCAN", "starting_structure": "a calculated one from the Open Quantum Materials Database"}, "ground_state": {"method": "r²SCAN", "program": "dft", "energy_above_hull_meV_per_atom": 40, "magnetic_order": "antiferromagnetic", "kind_of_order_is_decided_in_this_method": false}, "notes_on_the_results": {"notes": ["The plasma frequency is 3.10 eV along c, 2.58 along b and 2.56 along a, with a root mean square of 2.76. On their own k-mesh, these sums have 0.51 states per eV and atom at the Fermi level.", "The resistivity times λ is 16.6 × 10⁻¹⁶ Ω m² along c, 29.0 along a and 32.1 along b, with a harmonic mean of 23.8.", "The remaining notes are on the crystal's structure and ground state.", "The crystal's relaxation began in space group P6/mmm with 12 atoms in the primitive cell, and didn't keep that symmetry.", "The magnetic order is undecided, since the lowest states are too close to rank with confidence. Only some starts reach its moments, and DFT often gives such a metal moments that the real one lacks, so this one's may not be real."]}, "run_times": {"this_property": ["r²SCAN single point with band energies, 16 runs (24 atoms, 350 k-points, spin-polarised): from 96 s (bands at 45 k-points) to 4.9 min (bands at 320 k-points) on 16 vCPUs (AMD EPYC), summing to 55 min.", "BoltzTraP2, band interpolation and Boltzmann transport, 5 runs (24 atoms, 22 bands): from 6 s (45 irreducible k-points) to 26 s (1,716 irreducible k-points) on 4 vCPUs (AMD EPYC), summing to 54 s.", "Together these used 15 vCPU-hours."]}}